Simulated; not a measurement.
{"property": "XPS core-level shifts at a defect", "host": "bixbyite In₂O₃", "formula": "In2O3", "space_group": "Ia-3", "defect": "Bi on a site of In", "symbol": "Bi_In(+2)", "charge": 2, "series": ["Core-level shifts of the host's atoms around a guest on a site of In in bixbyite In₂O₃"], "method": "Every value is calculated by DFT, and not measured, in the plane-wave PAW program VASP 6.6.1. The cell has 160 sites, on a lattice from r²SCAN in our DFT code, with one mean-value k-point, a cutoff of 410 eV and the PAW files Bi_d, In_d and O. The start is the lowest state of this charge in an earlier search of many sites, shapes and spins, in r²SCAN and HSE06. Its relaxation is in the meta-GGA r²SCAN, as a closed shell. That state's bonds, charges and core levels are used to choose at most three atoms, within 5.5 Å of the defect. On that structure, r²SCAN, the screened hybrid HSE06 and the GGA PBEsol give each one's binding energy as the difference of two total energies (ΔSCF), without and with a whole core hole. Its electron leaves the cell, the valence electrons relax, and the atoms and the other core electrons are held. The hole has no spin, and there is no spin–orbit coupling. Such an energy holds a constant of the PAW file, so only its shift is given, from a reference in the same supercell. Our own code aligns each cell with the perfect one by its far atoms' core levels, and takes out the potential of a charged defect's images, as Kumagai and Oba's point charges (Phys. Rev. B 89, 195205) in the crystal's calculated static permittivity. Bader charges are from critic2, with the smooth valence density summed in the whole density's basins, so they can differ from all-electron ones. The warm-ups start from neutral atoms' density, which in a charged cell draws a harmless warning from VASP's mixer (BRMIX).", "definitions": "A positive shift is to a higher binding energy. It's that between two peaks of one sample, with one Fermi level, in the limit of few defects. A defect that moves the Fermi level also moves all the peaks together, which isn't counted. A charged defect's own potential is counted, with no screening by free carriers or by a nearby defect of the other sign. The initial-state part is from the Kohn–Sham core level in the ground state, and the screening part is the rest, which is negative where the electrons screen the hole better than at the reference. The final state is the one that an SCF with a closed shell reached, and there are no satellites, widths or intensities. Few atoms lie beside a dilute defect, so a shift doesn't show that its peak could be seen. A small v is a vacancy.", "lab_check": "This method missed its lab check, whose mark was a mean miss of 25%. On 36 shifts of a host's atom with one or two known bonds changed, r²SCAN's mean miss was 0.63 eV, or 56% of the measured shifts' mean size (59% in HSE06 and 52% in PBEsol). Of the 34 that were measured at 0.3 eV or more, it gave 33 the right sign and 1 almost no shift, but it gave the smaller shift of Si–H in silicon the wrong sign. All are lines of O, C, Si, Ge or As, so no metal's line was checked, and none was measured at a lone defect in a bulk crystal. They are of the same bond at a surface, at an interface or in a film, where its strain, screening and charge differ. Our shift was too large in 13 of the 14 where our defect was charged (mostly O–H), and too small in 15 of the 22 where it was neutral. On 6 shifts between two forms of a guest, mostly in heavily doped or implanted samples, r²SCAN's mean miss was 2.55 eV (89%), with every sign right. Most of that miss is from two shifts in SiO₂ between forms of opposite charge, which it made about 2.5 times too large.", "known_error": "In our tests in r²SCAN, a cell about twice as large moved 35 shifts at 16 charged defects by a mean 0.02 eV (1.5% of their mean size) and at most 0.08, and 12 shifts at 6 neutral ones by a mean 0.04 eV (6%) and at most 0.15, at a deep defect in silicon. A cutoff of 600 eV with harder PAW files for the light elements moved 20 shifts by a mean 0.01 eV (0.7%). Like atoms' core levels in the perfect cells differ by up to 0.04 eV, and mostly by under 0.01, so a shift of under 0.1 eV means little. Searching 47 defects again, with three times the random moves, found a state that was over 0.1 eV lower at 5 of their 154 stable charges (3%), all in oxides.", "notes": ["Bi's own line isn't given, as this defect is the reference for Bi's other forms in this crystal."], "lines": [{"line": "O 1s", "atom": "O3", "which": "the O whose bonds the defect changes most, or one of several such, which is on or near a site of its own, 2.1 Å from the nearest part of the defect", "neighbours_in_r²SCAN": "1 Bi at 2.12 Å and 3 In at 2.20 to 2.30 Å", "Bader_charge_in_r²SCAN_e": -1.21, "against": "the line of O in the perfect crystal", "shift_eV": {"r²SCAN": 1.26, "HSE06": 1.33, "PBEsol": 1.17}, "agreement_between_methods": "The three methods agree on the sign. They span 0.16 eV, or 13% of their mean size.", "parts_in_r²SCAN_eV": {"initial_state": 1.53, "screening": -0.27}, "alignment_and_images_included_in_r²SCAN_eV": 0.61, "reference_sites_in_r²SCAN": [{"neighbours": "4 In at 2.13 to 2.23 Å", "Bader_charge_e": -1.29}]}, {"line": "In 3d", "atom": "In9", "which": "of the In at and around the defect, the one with the largest initial-state shift, which is on or near a site of its own, 3.4 Å from the nearest part of the defect", "neighbours_in_r²SCAN": "6 O at 2.10 to 2.30 Å", "Bader_charge_in_r²SCAN_e": 1.93, "against": "the line of In on the same kind of site in the perfect crystal", "shift_eV": {"r²SCAN": 0.83, "HSE06": 0.86, "PBEsol": 0.79}, "shift_from_the_mean_line_of_all_its_sites_eV": {"r²SCAN": 0.84, "HSE06": 0.87, "PBEsol": 0.8}, "agreement_between_methods": "The three methods agree on the sign. They span 0.07 eV, or 8% of their mean size.", "parts_in_r²SCAN_eV": {"initial_state": 0.85, "screening": -0.02}, "alignment_and_images_included_in_r²SCAN_eV": 0.59, "reference_sites_in_r²SCAN": [{"share": 0.25, "neighbours": "6 O at 2.18 Å", "Bader_charge_e": 1.94, "shift_from_the_mean_eV": -0.04}, {"is_this_atom's": true, "share": 0.75, "neighbours": "6 O at 2.13 to 2.23 Å", "Bader_charge_e": 1.93, "shift_from_the_mean_eV": 0.01}]}], "structure_in_r²SCAN": {"shape": "One Bi lies on a 6-fold site of In, with 6 O at 2.12 Å. The site of In that holds Bi is of kind 1 of 2, which has 6 O at 2.18 Å in the perfect crystal.", "largest_force_eV_per_Å": 0.02, "triplet_above_the_closed_shell_at_this_structure_and_k_point_eV": 1.86, "nearest_and_most_shifted_atoms": {"columns": "atom, x, y and z (Å from the defect's middle), Bader charge (e), and initial-state shift (eV; In 3d and O 1s) from its own site in the perfect crystal, or for one of the defect's own atoms from its reference", "rows": ["Bi1 0.000 0.000 0.000 +2.52 –", "O2 0.908 1.392 -1.313 -1.21 +1.53", "O3 -1.313 -0.908 -1.391 -1.21 +1.53", "O4 1.391 -1.313 -0.909 -1.21 +1.53", "O5 1.313 0.909 1.392 -1.21 +1.53", "O6 -0.909 -1.391 1.313 -1.21 +1.52", "O7 -1.391 1.314 0.910 -1.21 +1.52", "In8 0.008 -2.588 -2.228 +1.93 +0.85", "In9 2.229 0.008 -2.588 +1.93 +0.85", "In10 2.588 2.229 0.008 +1.93 +0.85", "In11 -2.588 -2.229 -0.007 +1.93 +0.85", "In12 -0.008 2.588 2.229 +1.93 +0.84", "In13 -2.229 -0.008 2.589 +1.93 +0.85", "In14 2.561 -2.921 0.034 +1.94 +0.67", "In15 -2.921 0.034 -2.561 +1.94 +0.67", "In16 -0.034 2.561 -2.921 +1.94 +0.67"]}, "primitive_cell_Å": ["5.0785 5.0785 5.0785", "5.0785 -5.0785 -5.0785", "-5.0785 5.0785 -5.0785"], "supercell_matrix": [[-1, 1, 0], [-1, -1, -2], [-1, -2, -1]], "nearest_image_Å": 14.4}, "run_times": ["r²SCAN relaxation in VASP, with core levels and a triplet's single point (160 atoms): 1,904 s on 16 vCPUs (AMD EPYC).", "r²SCAN relaxation of the perfect cell in VASP, with core levels and Bader charges (160 atoms): 545 s on 16 vCPUs (AMD EPYC).", "r²SCAN single point in VASP, and its Bader charges in critic2, 2 runs (160 atoms): 492 to 965 s each on 16 vCPUs (AMD EPYC, Intel Xeon).", "r²SCAN single points without a core hole and with each, in VASP, from a semilocal warm-up, 3 runs (160 atoms): 1,473 to 3,404 s each on 16 vCPUs (AMD EPYC).", "HSE06 single point without a core hole, in VASP, from a semilocal warm-up, 2 runs (160 atoms): 1,614 to 2,152 s each on 16 vCPUs (AMD EPYC, Intel Xeon).", "HSE06 single point with a core hole, in VASP, from a semilocal warm-up, 5 runs (160 atoms): 1,408 to 2,764 s each on 16 vCPUs (AMD EPYC, Intel Xeon).", "PBEsol single points without a core hole and with each, in VASP, from a semilocal warm-up, 3 runs (160 atoms): 446 to 1,126 s each on 16 vCPUs (AMD EPYC).", "PBEsol single point without a core hole, in VASP, from a semilocal warm-up (160 atoms): 215 s on 16 vCPUs (AMD EPYC)."]}